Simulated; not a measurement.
{"property": "cleavage", "host": "Pb", "host_structure": "fcc", "plane": "(1 1 0)", "series": ["The cleavage of fcc Pb", "The cleavage of fcc crystals on (1 1 0)"], "definition": "The work of separation is the energy to part the crystal at a cut, per unit area, and so is the sum of the two new faces' energies. The rigid one moves the two sides apart with no atom relaxed, and the traction is its slope with the opening. The cut is the one with the lowest relaxed work that was found in the plane's own cell, and the lowest work also counts any wider cell that was searched. Griffith's toughness is the stress intensity at which a sharp mode-I crack on this plane releases the lowest work, by anisotropic elasticity in plane strain. It is given as a range over the directions of the crack's front. It leaves out lattice trapping and plastic flow, so a ductile metal's real toughness is far higher. The z axis is the plane's normal, so a slab's upper face is (1 1 0).", "method": "r²SCAN in VASP 6.6.1 (a patched build), on 9 atoms that are 15.9 Å thick, in a cell of 3.53 × 5.00 Å, with about 12.5 Å of vacuum once they're apart. The learned potential PET-MAD ranked 1 cut of the plane's own cell, and searched the lowest for other forms, in 32 relaxations from shakes and bursts of heat. It searched 3 doubled cells and the 2×2 one likewise, for reconstructions and stepped cuts, in 365 more. r²SCAN then relaxed the starts that are listed, and every value and structure here is DFT's. No atom was added or removed, and a reconstruction of a longer period would be missed. Proposed forms in which a layer peels off, or a whole dense plane of a clean face slides onto other sites, were left out, since in a metastable crystal they begin another phase. The slab's middle, with 3 of its atoms, was held as in the crystal. The rest was relaxed on 128 k-points, and the energy is on 320 k-points, with Methfessel–Paxton smearing of 0.4 eV and, where its faces differ, a dipole correction. A relaxation had that only if the slab has a gap and its two vacuum levels differ by over 1 eV. The closed cell has the same points in the plane, and its cut was opened by lengthening its third vector, with fewer points along that as it opens, which can move the curve's tail by up to 3% of the work. All values are from plane waves to 600 eV and the PAW dataset Pb_d_GW. Stresses were corrected for the basis's Pulay stress. The clean cells were run without spin. PBEsol, RPBE and r²SCAN+rVV10 repeated the key energies, and the traction at r²SCAN's peak, as single points on its structures, strained to their own lattices, but for r²SCAN+rVV10, which is on r²SCAN's. The other functionals had the starting moments of r²SCAN's magnetic states, and tried no others. Bader's charges are from critic2. Neighbours are listed out to 4.31 Å, or to 1.22 times the nearest one's distance if that is more, and gaps are those on the k-mesh. There is no spin–orbit coupling, zero-point motion or temperature.", "known_errors": "The main method missed its check against published measurements, most of them taken from abstracts or at second hand: Griffith's toughness was off by 64% (1.3 MPa√m) at the median of 12 measured planes of metallic crystals, and too low in 9, as plastic flow adds to the real one, and the order was right in 60% of the pairs whose measurements differ by over 30%. The plane of lowest toughness was one that is seen to cleave most readily in 36 of 47 crystals. In a sample of planes, a finer k-mesh or a thicker slab moved the work by under 1%, but by 3% where a face reconstructs deeply. Single points in a second code, our DFT code, on the same structures gave most works within 2%, and all within about 4%. With dispersion a slab still attracts its images: twice the vacuum raised such functionals' works by up to 0.013 J/m², which is 3% of a layered crystal's. A harder search of the wider cells was then added wherever a wider form competes, except in metallic elements, but such a plane may have a still lower one. The traction is that of the cut of the lowest rigid work, and on the learned potential another cut's peak is over 10% lower in 4% of planes.", "rigid_work_of_separation_J_per_m2": {"r2SCAN": 0.883, "PBEsol": 1.044, "RPBE": 0.623, "r2SCAN+rVV10": 1.213}, "relaxed_work_of_separation_J_per_m2": {"r2SCAN": 0.684, "PBEsol": 0.877, "RPBE": 0.473, "r2SCAN+rVV10": 0.987}, "agreement_on_the_lowest_work": "The methods span 0.514 J/m², or 68% of their mean size.", "peak_traction_GPa": {"r2SCAN": 4.16, "PBEsol": 5.26, "RPBE": 3.53, "r2SCAN+rVV10": 5.01}, "agreement_on_the_traction": "The methods span 1.73 GPa, or 39% of their mean size.", "opening_at_the_peak_r2SCAN_ang": 0.8, "Griffith_toughness_r2SCAN_MPa_sqrt_m": [0.147, 0.165], "stiffness_along_the_normal_r2SCAN_GPa": 63, "cut": {"bonds_broken_in_the_cell": "6 Pb–Pb of 3.53 Å", "outermost_atoms": "1 Pb on both faces", "gap_between_its_atomic_planes_ang": 1.77, "bonds_broken_per_nm2": 34.0, "rigid_work_per_broken_bond_r2SCAN_eV": 0.16}, "perfect_crystal_r2SCAN": {"space_group": "Fm-3m (225)", "conventional_cell_to_which_the_indices_refer": {"a_ang": 4.995}, "atoms": [{"element": "Pb", "neighbours_ang": "12 Pb at 3.532", "bader_charge_e": 0.0}]}, "rigid_opening_r2SCAN": {"columns": ["opening_ang", "energy_J_per_m2", "traction_GPa"], "rows": ["0 | 0.0 | 0.02", "0.15 | 0.016 | 1.9", "0.3 | 0.054 | 3.04", "0.45 | 0.105 | 3.7", "0.6 | 0.164 | 4.03", "0.8 | 0.247 | 4.16", "1.05 | 0.35 | 4.0", "1.4 | 0.483 | 3.46", "1.9 | 0.632 | 2.47", "2.6 | 0.764 | 1.34", "3.6 | 0.848 | 0.46", "apart | 0.883 | –"]}, "starts_on_the_coarser_mesh_r2SCAN": [{"start": "the rigid cut", "work_J_per_m2": 0.68, "ended": "as the one given"}, {"start": "a shake of the best", "work_J_per_m2": 0.68}, {"start": "the potential's lowest", "cells": 2, "cut": "another, which is stepped", "work_J_per_m2": 0.69}], "relaxed_slab_r2SCAN": {"work_function_eV": 3.77, "outermost_atoms_of_either_face": [{"element": "Pb", "depth_ang": 0.0, "moved_outwards_ang": -0.33, "moved_sideways_ang": 0.0, "neighbours_ang": "1 Pb at 3.272, 4 Pb at 3.376, 2 Pb at 3.532", "bader_charge_e": 0.02}, {"element": "Pb", "depth_ang": 1.43, "moved_outwards_ang": 0.01, "moved_sideways_ang": 0.0, "neighbours_ang": "4 Pb at 3.376, 3 Pb at 3.535, 4 Pb at 3.572", "bader_charge_e": -0.03}], "structure": {"cell_ang": [[3.532, 0.0, 0.0], [0.0, 4.995, 0.0], [0.0, 0.0, 26.6]], "atoms_ang": ["Pb 1.766 2.498 6.579", "Pb 3.532 4.995 8.007", "Pb 5.298 7.493 9.852", "Pb 7.064 9.990 11.548", "Pb 8.830 12.488 13.314", "Pb 10.596 14.985 15.080", "Pb 12.362 17.483 16.776", "Pb 14.128 19.980 18.621", "Pb 15.894 22.478 20.049"]}}, "run_times": ["r²SCAN relaxation of the crystal, in VASP (1 atoms): 318 s on 16 vCPUs (AMD EPYC).", "a search of cuts and their faces on the learned potential PET-MAD (9 atoms): 67 s on 16 vCPUs (AMD EPYC).", "r²SCAN relaxation of a slab, in VASP, 3 runs (9 to 18 atoms): 1,205 to 5,238 s each on 16 vCPUs (AMD EPYC, Intel Xeon).", "r²SCAN relaxation of a slab, from a shake, in VASP (9 atoms): 2,103 s on 16 vCPUs (AMD EPYC).", "r²SCAN single point of the closed cell, in VASP (9 atoms): 1,902 s on 16 vCPUs (Intel Xeon).", "r²SCAN single point of a slab, in VASP, 2 runs (9 atoms): 1,021 to 1,218 s each on 16 vCPUs (AMD EPYC, Intel Xeon).", "r²SCAN single point of a partly opened cut, in VASP, 10 runs (9 atoms): 1,097 to 2,208 s each on 16 vCPUs (AMD EPYC, Intel Xeon).", "PBEsol relaxation of the crystal, in VASP (1 atoms): 59 s on 16 vCPUs (Intel Xeon).", "PBEsol single point of the closed cell, in VASP (9 atoms): 886 s on 16 vCPUs (AMD EPYC).", "PBEsol single point of a slab, in VASP, 2 runs (9 atoms): 432 to 581 s each on 16 vCPUs (AMD EPYC).", "PBEsol single point of a partly opened cut, in VASP (9 atoms): 887 s on 16 vCPUs (AMD EPYC).", "RPBE relaxation of the crystal, in VASP (1 atoms): 48 s on 16 vCPUs (AMD EPYC).", "RPBE single point of the closed cell, in VASP (9 atoms): 686 s on 16 vCPUs (AMD EPYC).", "RPBE single point of a slab, in VASP, 2 runs (9 atoms): 604 to 673 s each on 16 vCPUs (AMD EPYC).", "RPBE single point of a partly opened cut, in VASP (9 atoms): 768 s on 16 vCPUs (AMD EPYC).", "r²SCAN+rVV10 single point of the closed cell, in VASP (9 atoms): 2,191 s on 16 vCPUs (AMD EPYC).", "r²SCAN+rVV10 single point of a slab, in VASP, 2 runs (9 atoms): 1,035 to 1,415 s each on 16 vCPUs (AMD EPYC).", "r²SCAN+rVV10 single point of a partly opened cut, in VASP (9 atoms): 2,180 s on 16 vCPUs (Intel Xeon).", "a search of faces in a wider cell on the learned potential PET-MAD, 4 runs (18 to 36 atoms): 80 to 286 s each on 16 vCPUs (AMD EPYC, Intel Xeon).", "r²SCAN phonons and stiffness of the unstrained crystal, in VASP (32 atoms): 5,105 s on 32 vCPUs (AMD EPYC)."]}